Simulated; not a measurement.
{"material": "amorphous Zr₈₃Hf₁₀Al₇ oxide", "family": "amorphous high-κ oxides", "design": {"base": "Zr", "second": "Hf", "second_percent": 10, "third": "Al", "third_percent": 7, "fourth": null, "fourth_percent": 0, "nitrogen": 0}, "nominal_atomic_percent": {"Al": 2.36, "Hf": 3.37, "O": 66.27, "Zr": 27.99}, "method": "One cell of this glass, which learned potentials quenched from the melt and DFT then relaxed. One cell's values scatter about the glass's. Springs kept the hot anions from pairing. So fast a quench leaves more disorder than a real glass has, and the composition may really crystallise or unmix. VASP then calculated the cells in r²SCAN+rVV10 at one k-point, without spin. A learned potential proposes how the ions follow a strain or a field, and directions in which it slides are pinned. That can leave one cell's modulus a fifth too high. The moduli are Voigt's averages, an upper bound. Neighbours are counted within 1.32 times the cation's usual distance to its three nearest anions, and their means are over the cations. The mean bond length averages each kind of bond's median. The formation energy is from the elements' crystals and molecules, with no correction. The electrons' responses are plain r²SCAN's. The spectrum is of independent electrons on a finer mesh, with the empty bands raised by HSE06's shift. Tauc's line is fitted where α is 30,000 to 200,000 per cm, and no gap is given where it ends well below the cells' lowest transitions. The index is at 633 nm, from ε∞ in a finite field, with that spectrum's dispersion.", "check_against_measurements": {"summary": "Against measurements on dense films and bulk glasses of oxides and oxynitrides, this method's mean error, and its root-mean-square error in a change, were: density 1% low and 5% (45 cases); Young's modulus 18% low and 21% (29 cases); index 1% high and 3% (34 cases); dielectric constant κ 3% low and 37% (76 cases); Tauc gap 13% low and 23% (31 cases, and 1 with no value). Over amorphous materials of all sorts, they were 1% high and 2% for 50 bond lengths, and 1% high and 13% for 53 coordination numbers. No formation energy or thermal conductivity was compared.", "properties": {"density": {"bar": "met", "least_change_taken_as_resolved": "12%"}, "Young's modulus": {"bar": "missed, with an error in a change of 21% (23% among films), against a bar of 11% and 64% for predicting no change", "least_change_taken_as_resolved": "26%"}, "refractive index": {"bar": "missed, with an error in a change of 4.1% among films, against a bar of 3.5% and 19% for predicting no change", "least_change_taken_as_resolved": "7%"}, "dielectric constant κ": {"bar": "missed, with an error in a change of 37% (45% among films), against a bar of 15% and 90% for predicting no change", "least_change_taken_as_resolved": "57%"}, "Tauc gap": {"bar": "missed, with an error in a change of 23%, against a bar of 9% and 39% for predicting no change", "least_change_taken_as_resolved": "26%"}, "mean bond length": {"bar": "missed, with an error in a change of 2.7% among films, against a bar of 2% and 22% for predicting no change", "least_change_taken_as_resolved": "4%"}, "mean coordination number": {"bar": "missed, with an error in a change of 13% (15% among films), against a bar of 10% and 69% for predicting no change", "least_change_taken_as_resolved": "17%"}}}, "known_limit": "In the comparison with measurements, five of nine films with much La or Zr had a calculated κ of 1.6 to 1.8 times the measured one, though two of LaLuO₃ had a third too little. So a rise in κ that comes from adding either may not be real.", "atoms_in_the_cell": {"Al": 2, "Hf": 3, "O": 65, "Zr": 28}, "density_g_per_cm3": 6.015, "youngs_modulus_gpa": 158.759, "mean_coordination": 6.636, "mean_bond_length_angstrom": 2.12, "formation_energy_ev_per_atom": -3.665, "static_dielectric_constant": 23.822, "refractive_index": 2.206, "tauc_gap_ev": 4.998, "bulk_modulus_gpa": 166.393, "shear_modulus_gpa": 59.195, "electronic_dielectric_constant": 4.701, "hse06_gap_between_levels_at_gamma_ev": 4.975, "failures": [], "structure_from_the_learned_potential": {"cubic_cell_side_angstrom": 10.514, "positions_angstrom": {"Al": [[0.451, 10.41, 2.804], [6.832, 5.652, 3.845]], "Hf": [[3.915, 6.044, 4.759], [8.014, 7.954, 0.582], [4.877, 3.613, 6.854]], "O": [[8.527, 2.429, 0.596], [4.887, 0.843, 3.547], [6.687, 0.954, 9.338], [9.954, 1.336, 3.011], [7.534, 9.48, 4.13], [5.235, 0.474, 0.681], [10.074, 9.497, 4.095], [4.944, 5.344, 8.003], [0.565, 1.71, 0.357], [9.136, 10.111, 6.706], [5.082, 8.887, 3.291], [9.35, 1.076, 8.734], [6.496, 3.692, 10.316], [4.424, 2.489, 8.35], [6.823, 0.893, 5.537], [7.639, 7.941, 6.296], [7.293, 8.011, 9.008], [2.203, 7.391, 8.865], [0.158, 6.979, 3.756], [1.896, 6.916, 1.155], [7.285, 6.04, 0.275], [0.179, 4.647, 6.2], [2.29, 2.236, 3.402], [2.418, 7.226, 6.259], [1.544, 9.866, 6.275], [4.942, 3.301, 2.291], [5.266, 7.279, 5.768], [5.17, 6.11, 3.052], [3.148, 1.981, 0.438], [8.111, 2.995, 4.553], [4.425, 2.31, 5.425], [8.172, 5.679, 5.068], [7.808, 5.441, 7.898], [5.684, 4.618, 5.023], [2.561, 4.888, 3.411], [1.626, 1.793, 8.566], [2.925, 9.21, 0.638], [6.94, 3.042, 7.149], [10.27, 6.929, 8.789], [1.611, 1.9, 5.802], [0.505, 9.919, 1.093], [9.809, 3.881, 8.683], [8.16, 9.871, 1.415], [2.034, 4.837, 8.656], [9.321, 9.082, 9.8], [1.487, 4.306, 0.879], [9.876, 7.239, 1.072], [4.674, 7.872, 8.511], [2.889, 7.481, 3.729], [1.175, 9.707, 8.812], [4.016, 9.816, 5.942], [7.347, 1.428, 2.905], [6.023, 8.638, 0.786], [2.006, 10.008, 3.545], [6.32, 9.856, 7.464], [0.004, 4.102, 3.416], [9.412, 1.986, 6.294], [10.3, 7.591, 6.258], [9.478, 4.67, 1.071], [4.093, 4.302, 0.12], [3.769, 10.366, 8.901], [4.519, 6.664, 0.562], [7.718, 7.052, 2.945], [3.067, 4.606, 5.968], [7.159, 4.335, 2.667]], "Zr": [[1.505, 3.689, 4.82], [0.794, 8.107, 10.384], [5.695, 5.077, 1.236], [9.073, 8.381, 7.805], [8.646, 0.74, 4.58], [1.349, 8.347, 4.781], [0.994, 6.128, 7.379], [3.839, 7.97, 1.953], [6.234, 10.228, 2.265], [3.624, 5.988, 9.411], [2.945, 3.391, 1.931], [5.983, 2.585, 3.99], [2.923, 8.996, 7.659], [0.461, 5.748, 2.09], [5.95, 9.324, 5.472], [6.314, 6.839, 7.566], [8.8, 7.718, 4.464], [7.579, 1.072, 7.527], [0.415, 0.868, 7.232], [3.146, 0.788, 4.759], [8.898, 3.165, 2.486], [8.618, 4.107, 6.315], [2.138, 0.398, 10.293], [0.941, 3.35, 9.647], [9.313, 0.622, 0.182], [5.088, 2.267, 10.156], [8.285, 4.45, 9.923], [5.604, 9.629, 9.488]]}}, "structure_relaxed_by_dft": {"cubic_cell_side_angstrom": 10.492, "positions_angstrom": {"Al": [[0.483, 10.407, 2.781], [6.832, 5.655, 3.835]], "Hf": [[3.886, 6.051, 4.737], [8.002, 7.911, 0.632], [4.83, 3.647, 6.888]], "O": [[8.459, 2.363, 0.603], [4.897, 0.833, 3.597], [6.645, 0.971, 9.322], [9.964, 1.345, 3.021], [7.566, 9.468, 4.137], [5.273, 0.455, 0.716], [10.086, 9.486, 4.063], [4.823, 5.377, 8.052], [0.541, 1.683, 0.412], [9.127, 10.085, 6.666], [5.133, 8.865, 3.346], [9.312, 1.045, 8.724], [6.456, 3.685, 10.267], [4.354, 2.517, 8.362], [6.819, 0.904, 5.529], [7.593, 7.924, 6.294], [7.235, 8.007, 9.041], [2.168, 7.385, 8.732], [0.189, 6.973, 3.689], [1.947, 6.742, 0.876], [7.304, 6.013, 0.289], [0.158, 4.669, 6.129], [2.272, 2.225, 3.447], [2.435, 7.216, 6.159], [1.574, 9.891, 6.224], [5.0, 3.267, 2.315], [5.228, 7.264, 5.766], [5.184, 6.114, 3.043], [3.187, 1.881, 0.55], [8.115, 3.012, 4.555], [4.407, 2.316, 5.473], [8.16, 5.697, 5.054], [7.719, 5.471, 7.873], [5.661, 4.613, 5.014], [2.559, 4.881, 3.407], [1.552, 1.843, 8.62], [2.946, 9.158, 0.626], [6.896, 3.052, 7.158], [10.211, 6.893, 8.721], [1.608, 1.939, 5.845], [0.517, 9.861, 1.087], [9.668, 3.822, 8.512], [8.16, 9.828, 1.437], [1.892, 4.825, 8.708], [9.299, 9.033, 9.784], [1.539, 4.206, 0.918], [9.881, 7.188, 1.047], [4.628, 7.926, 8.519], [2.891, 7.462, 3.618], [1.167, 9.702, 8.765], [4.039, 9.799, 5.952], [7.366, 1.444, 2.926], [6.002, 8.599, 0.869], [2.038, 10.008, 3.52], [6.32, 9.839, 7.47], [10.482, 4.116, 3.339], [9.38, 1.985, 6.3], [10.29, 7.596, 6.22], [9.607, 4.558, 0.824], [4.065, 4.257, 0.178], [3.762, 10.392, 8.898], [4.586, 6.633, 0.538], [7.725, 7.066, 2.907], [3.026, 4.621, 5.974], [7.218, 4.381, 2.629]], "Zr": [[1.477, 3.697, 4.8], [0.781, 8.075, 10.283], [5.708, 5.044, 1.233], [9.019, 8.36, 7.78], [8.674, 0.744, 4.599], [1.373, 8.341, 4.714], [1.011, 6.127, 7.304], [3.965, 7.977, 1.931], [6.261, 10.232, 2.31], [3.474, 5.954, 9.521], [2.994, 3.344, 1.973], [5.986, 2.567, 4.058], [2.945, 9.016, 7.631], [0.51, 5.712, 2.006], [5.964, 9.302, 5.46], [6.214, 6.86, 7.591], [8.812, 7.698, 4.451], [7.559, 1.08, 7.52], [0.426, 0.882, 7.245], [3.12, 0.799, 4.809], [8.876, 3.139, 2.448], [8.599, 4.105, 6.322], [2.115, 0.401, 10.289], [0.757, 3.378, 9.702], [9.277, 0.585, 0.19], [5.064, 2.235, 10.147], [8.206, 4.46, 9.789], [5.594, 9.602, 9.502]]}}, "run_times": ["melt and quench on the learned potential PET-MAD-S 1.6 (with VASP's single points, to correct its pressure), 6 runs (98 to 101 atoms): 5,197 to 9,145 s each on 4 vCPUs (AMD EPYC).", "r²SCAN+rVV10 relaxation in VASP, 6 runs (98 to 101 atoms): 273 to 505 s each on 16 vCPUs (AMD EPYC, Intel Xeon).", "r²SCAN response to a field in VASP, 4 runs (98 to 101 atoms): 923 to 2,390 s each on 16 vCPUs (AMD EPYC, Intel Xeon).", "r²SCAN+rVV10 force constants in VASP, 4 runs (98 to 101 atoms): 450 to 669 s each on 16 vCPUs (AMD EPYC).", "r²SCAN+rVV10 elastic constants in VASP, 6 runs (98 to 101 atoms): 580 to 1,474 s each on 16 vCPUs (AMD EPYC, Intel Xeon).", "HSE06 levels in VASP, 4 runs (98 to 101 atoms): 183 to 241 s each on 16 vCPUs (AMD EPYC, Intel Xeon).", "r²SCAN optical spectrum in VASP, 4 runs (98 to 101 atoms): 668 to 1,100 s each on 16 vCPUs (AMD EPYC)."]}